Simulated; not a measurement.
{"formula": "K2HfH6", "space_group": "P-62m", "property": "point defect", "of": {"defect": "Nb on Hf's site"}, "method": {"name": "HSE06 supercell at one k-point, with the atoms held where r²SCAN left them after a search in PBEsol, and corrected for its size", "program": "VASP 6.6.1, with our DFT code for the band gap and the permittivities, and pydefect 0.10.1 for the correction"}, "notes": ["Charges from +1 to −1 were calculated, in a supercell of 81 atoms whose images lie 9.8 Å apart. There, at one mean-value k-point, away from Γ, VASP relaxed 14 defect structures with PBEsol, and then, with r²SCAN, the best at each charge that the defect held. A relaxation stops, often at its first step in the second functional, once it is predicted to gain under 4 meV more in the first or 8 meV in the second, and that gain is counted. One that runs out of steps may have up to 50 meV left. The size correction (after Kumagai and Oba) uses a static permittivity of 5.9 to 8.9 by axis.", "Where Nb has a partly filled d or f shell, its levels are less sure, since its structures and spins come from semilocal functionals, and a hybrid too can misplace such a shell.", "Each charge's spin was chosen at a k-point that splits degenerate levels, and in PBEsol unless another came close there, so a higher one may be the true one. Only the nearest neighbours are listed, so longer bonds may be left out.", "The remaining notes are on the crystal's structure and ground state.", "The gap in r²SCAN is typically 20 to 30% too narrow, by our tests."], "caution": "Some of these results are doubtful; see the notes after them.", "values": {"host_band_gap_eV": 4.88, "stable_charges": [1, 0, -1], "transition_levels": [{"charges": "+1/0", "above_valence_band_eV": 3.85, "below_conduction_band_eV": 1.03}, {"charges": "0/-1", "above_valence_band_eV": 4.14, "below_conduction_band_eV": 0.75}]}, "structure": {"cell": {"a": 6.318, "c": 3.257}, "sites": [["K", "2c", "1/3", "2/3", 0], ["Hf", "1b", 0, 0, 0.5], ["H", "3f", 0.1972, 0, 0], ["H", "3g", 0.6916, 0, 0.5]], "relaxed_in": "r²SCAN", "starting_structure": "a guess, made by putting other elements into another crystal's structure, and relaxing or resizing it with learned potentials"}, "ground_state": {"method": "r²SCAN", "program": "our DFT code", "energy_above_hull_meV_per_atom": 0, "magnetic_order": "none"}, "notes_on_the_results": {"notes": ["VASP then ran HSE06 on three of the defect's structures and on the perfect cell, with the atoms held. Those are the states that were stable in r²SCAN or might become so, with any other spin that lay lowest in PBEsol but that neither of the two could hold, and the hybrid hasn't tested any other charge. The valence-band top is the perfect cell's highest level, moved by r²SCAN's step from its k-point to the true top, and the gap of 4.9 eV is HSE06's by our DFT code. These values leave out spin–orbit coupling, which narrows the ground state's gap by 0.10 eV.", "As the Fermi level rises through the gap, the defect's charge goes from +1 to 0, then −1. (+1/0) lies 3.85 eV above the valence-band top and 1.03 eV below the conduction-band bottom. (0/−1) lies 4.14 eV above the valence-band top and 0.75 eV below the conduction-band bottom.", "Counting from the valence-band top, the study from r²SCAN's energies, in the same gap, has (+1/0) at 3.79 eV; (0/−1) at 4.15 eV.", "At a charge of +1, it has 9 H at 1.82 to 1.92 Å, where Hf had 9 H at 1.95 to 2.05 Å. At a charge of 0, with one unpaired electron and 50% of the atoms' spin on one Nb, it has 9 H at 1.83 to 1.96 Å, where Hf had 9 H at 1.95 to 2.05 Å. At a charge of −1, it has 8 H at 1.87 to 1.96 Å, where Hf had 9 H at 1.95 to 2.05 Å (of which 1 H is now 3.74 Å away), and one H atom has moved 1.6 Å away from the defect's site.", "HSE06 often makes so wide a gap too narrow, by a few tenths of an eV or, in the widest, by over 2 eV, so levels may lie further from one edge or both than is given, and one just inside the true gap may be missed."], "on_the_method": {"known_error": "Twenty donors' levels were 0.13 eV from measured ones on average, but the eight deeper than 0.1 eV were 0.3 off and the worst 1.2."}}, "run_times": {"this_property": ["Our DFT code, r²SCAN single point (9 atoms, 112 k-points): 7 s on 4 vCPUs (Intel Xeon).", "Our DFT code, HSE06 single point with band energies (9 atoms, 54 k-points, bands at 4 k-points): 17 s on 16 vCPUs (Intel Xeon).", "Our DFT code, r²SCAN single point with band energies (9 atoms, 225 k-points, bands at 4 k-points): 13 s on 4 vCPUs (Intel Xeon).", "Our DFT code, r²SCAN DFPT Γ-point phonons, permittivity and Born charges with their ground state (9 atoms, 112 k-points, further k-points of its own for the field's response): 12 s on 16 vCPUs (Intel Xeon).", "pydefect, finite-size charge corrections, 16 runs: 2 to 3 s each on 4 vCPUs, summing to 38 s.", "Its runs, timed or not, include those on the perfect crystal, and the semilocal search for the defect's structures."]}}